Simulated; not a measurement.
{"formula": "NbRuSb", "space_group": "F-43m", "property": "relaxed structure and formation energy", "method": {"name": "r²SCAN", "program": "dft", "known_error": "On compounds other than oxides and halides in our tests, it missed measured formation enthalpies by 0.06 eV per atom and volumes by 1.6% on average."}, "notes": ["A learned potential took the relaxation's first steps, and DFT finished it. No distortion of lower symmetry was looked for, except any that an order of spins or orbitals brings, so the crystal may be unstable against one.", "The values with spin–orbit coupling rest on a further run, with no atom moved. All the others leave it out.", "The hull is built from a list of measured and predicted phases of these elements, in the same method. Most of those were relaxed by a learned potential and then loosely by DFT, which in a few left the potential's cell as it was.", "In our tests the cohesive energies of 22 transition metals missed by 0.4 eV per atom on average, and a compound carries its elements' errors in proportion.", "The formation energy is relative to bcc Nb, hcp Ru and rhombohedral Sb.", "Our list of phases has no other structure of this formula, so none was compared."], "caution": "Some of these results are doubtful; see the notes after them.", "values": {"formation_energy_eV_per_atom": -0.531, "energy_above_hull_meV_per_atom": 0, "cohesive_energy_eV_per_atom": 5.62, "band_gap_eV": 0.57, "gap_is_direct": false, "least_direct_gap_eV": 1.77, "density_g_per_cm3": 8.96, "volume_Å3_per_atom": 19.49, "magnetic_order": "none", "formation_energy_with_spin_orbit_eV_per_atom": -0.528, "band_gap_with_spin_orbit_eV": 0.55, "least_direct_gap_with_spin_orbit_eV": 1.68, "dimensions_of_bonding": 3, "is_polar": false, "nearest_neighbours_Å": {"Nb–Ru": 2.67, "Ru–Sb": 2.67}, "neighbours": {"Nb": "4 Ru at 2.67 Å and 6 Sb at 3.08 Å", "Ru": "4 Nb at 2.67 Å and 4 Sb at 2.67 Å", "Sb": "4 Ru at 2.67 Å and 6 Nb at 3.08 Å"}, "lowest_mixture_of_other_formulas": [{"formula": "NbRu", "space_group": "Immm", "share_of_atoms": 0.429, "formation_energy_eV_per_atom": -0.309, "structure_is_by_analogy": true}, {"formula": "RuSb2", "space_group": "Pnnm", "share_of_atoms": 0.357, "formation_energy_eV_per_atom": -0.286, "structure_is_from": "the Materials Project"}, {"formula": "Nb5Sb4", "space_group": "I4/m", "share_of_atoms": 0.214, "formation_energy_eV_per_atom": -0.367, "structure_is_from": "the Materials Project"}], "energy_above_that_mixture_meV_per_atom": -218}, "structure": {"cell": {"a": 6.162}, "sites": [["Nb", "4a", 0, 0, 0], ["Ru", "4c", 0.25, 0.25, 0.25], ["Sb", "4b", 0.5, 0.5, 0.5]], "relaxed_in": "r²SCAN", "before_relaxation": {"source": "a calculated one from the Materials Project", "space_group": "F-43m", "cell": {"a": 6.176}, "sites": [["Nb", "4a", 0, 0, 0], ["Ru", "4c", 0.25, 0.25, 0.25], ["Sb", "4b", 0.5, 0.5, 0.5]]}}, "notes_on_the_results": {"notes": ["With a gap as narrow as this crystal's, r²SCAN can put the wrong valley lowest, as it does in Ge.", "The relaxed crystal is itself among the listed phases, one from the Materials Project, and the Materials Project or the COD lists a sample in its space group.", "No moments survive from a start with parallel spins.", "The band gap is indirect, from L to X. The least direct gap lies at X.", "Without spin–orbit coupling, a narrow gap in r²SCAN of a compound of Sb, Te, Hg or Tl can be too wide as well as too narrow."]}, "run_times": {"relaxation_and_ground_state": ["r²SCAN single point, 4 runs (3 atoms): from 1 s (6×6×6 k-mesh) to 8 s (6×6×6 k-mesh, spin-polarised) on 4 vCPUs, summing to 16 s.", "r²SCAN relaxation (3 atoms, 7×7×7 k-mesh, 4 steps): 7 s on 4 vCPUs (AMD EPYC).", "r²SCAN single point with band energies, 2 runs (3 atoms, 7×7×7 k-mesh): 3 s (bands at 16 k-points) and 7 s (bands at 74 k-points) on 4 vCPUs (AMD EPYC).", "r²SCAN+SOC single point with band energies (3 atoms, 6×6×6 k-mesh, bands at 9 k-points): 5 s on 4 vCPUs (AMD EPYC).", "Together these used 2.5 vCPU-minutes."]}}